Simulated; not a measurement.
{"formula": "YAg2Ga2", "space_group": "I4/mmm", "property": "relaxed structure and formation energy", "method": {"name": "r²SCAN", "program": "dft", "known_error": "On alloys and other crystals with few anions or none in our tests, it missed measured formation enthalpies by 0.05 eV per atom and volumes by 1.5% on average. Its competing phases and elements may have used any of our builds. Put on one zero, their energies agreed within 0.13 meV per atom in nine of ten, but about one magnetic run in fifty ended in another state."}, "notes": ["A learned potential took the relaxation's first steps, and DFT finished it. No distortion of lower symmetry was looked for, except any that an order of spins or orbitals brings, so the crystal may be unstable against one.", "The hull is built from a list of measured and predicted phases of these elements, in the same method. Most of those were relaxed by a learned potential and then loosely by DFT, which in a few left the potential's cell as it was.", "In our tests the cohesive energies of 22 transition metals missed by 0.4 eV per atom on average, and a compound carries its elements' errors in proportion.", "The states at the Fermi level are averaged over about 0.1 eV.", "The formation energy is relative to hcp Y (ferromagnetic in r²SCAN, unlike the real metal; the moments lower that metal by about 40 meV per Y atom), fcc Ag and α-Ga.", "Our list of phases has no other structure of this formula, so none was compared."], "structure": {"cell": {"a": 4.258, "c": 10.782}, "sites": [["Y", "2a", 0, 0, 0], ["Ag", "4d", 0, 0.5, 0.25], ["Ga", "4e", 0, 0, 0.389]], "relaxed_in": "r²SCAN", "before_relaxation": {"source": "a calculated one from the Open Quantum Materials Database", "space_group": "I4/mmm", "cell": {"a": 4.278, "c": 10.926}, "sites": [["Y", "2a", 0, 0, 0], ["Ag", "4d", 0, 0.5, 0.25], ["Ga", "4e", 0, 0, 0.3893]]}}, "values": {"formation_energy_eV_per_atom": -0.397, "energy_above_hull_meV_per_atom": 67, "cohesive_energy_eV_per_atom": 3.5, "band_gap_eV": 0.0, "states_at_fermi_level_per_eV_per_atom": 0.45, "unenhanced_sommerfeld_coefficient_mJ_per_K2_per_mol_of_atoms": 1.07, "density_g_per_cm3": 7.54, "volume_Å3_per_atom": 19.55, "magnetic_order": "none", "dimensions_of_bonding": 3, "is_polar": false, "nearest_neighbours_Å": {"Ga–Ga": 2.39, "Ag–Ga": 2.6, "Y–Ga": 3.24}, "neighbours": {"Y": "8 Ga at 3.24 Å and 8 Ag at 3.43 Å", "Ag": "4 Ga at 2.60 Å, 4 Ag at 3.01 Å and 4 Y at 3.43 Å [distorted cuboctahedron]", "Ga": "1 Ga at 2.39 Å, 4 Ag at 2.60 Å and 4 Y at 3.24 Å"}, "lowest_mixture_of_other_formulas": [{"formula": "YGa2", "space_group": "P6/mmm", "share_of_atoms": 0.6, "formation_energy_eV_per_atom": -0.773, "structure_is_from": "the Materials Project"}, {"formula": "Ag", "share_of_atoms": 0.4}], "energy_above_that_mixture_meV_per_atom": 67}, "notes_on_the_results": {"notes": ["No lower state came from starting with parallel or opposed spins."]}, "run_times": {"relaxation_and_ground_state": ["The learned potential PET-MAD, first guess at the structure, which DFT may not use (5 atoms): 17 s on 4 vCPUs (AMD EPYC).", "r²SCAN single point, 10 runs: from 4 s (5 atoms, 400 k-points, light settings) to 17 s (10 atoms, 200 k-points, spin-polarised, light settings) on 4 vCPUs (AMD EPYC), summing to 80 s.", "r²SCAN single point (10 atoms, 256 k-points, spin-polarised, light settings): 9 s on 16 vCPUs (AMD EPYC).", "r²SCAN relaxation, 2 runs (5 atoms): 13 s (864 k-points, 5 steps) and 14 s (400 k-points, 7 steps) on 4 vCPUs (AMD EPYC).", "r²SCAN single point with band energies (5 atoms, 512 k-points, bands at 187 k-points): 10 s on 4 vCPUs (AMD EPYC).", "Together these used 11 vCPU-minutes."]}}